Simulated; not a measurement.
{"formula": "Cs2ZnPdCl6", "space_group": "I4/mmm", "property": "refractive index and optical absorption", "method": {"name": "r²SCAN+rVV10 by independent particles, moved to HSE06's gap, without excitons, local fields, phonons or spin–orbit coupling", "program": "dft", "known_error": "In our tests on 54 crystals with direct gaps over 1.2 eV, it missed the refractive index measured below the gap by 3% on average, while Abbe numbers were about a quarter too high, and absorption near the edge was often only half the measured."}, "notes": ["The onsets share the error of HSE06's gap. We have no test on such crystals, and in our tests on nine compounds of Pd, Pt or Ir without moments, none an oxide, fluoride or chloride, HSE06 missed the measured gap by 0.3 eV on average, either way.", "Coordinates of k are in the reciprocal axes of the conventional cell.", "The remaining notes are on the crystal's structure and ground state.", "In our tests on compounds of Rh, Ir, Pd, Pt or Au with oxygen or a halogen, the gap in r²SCAN+rVV10 was typically 30 to 50% narrower than HSE06's, which may itself be too wide."], "values": {"refractive_index_at_long_wavelengths": 1.95, "electronic_permittivity": 3.79, "refractive_index_at_589_nm": 2.08, "refractive_index_at_589_nm_by_polarisation": {"across c": 2.1, "along c": 2.03}, "birefringence_at_long_wavelengths": 0.094, "birefringence_at_589_nm": 0.069, "abbe_number": null, "onset_of_direct_absorption_at_1_per_μm_eV": 2.72, "onset_above_band_gap_eV": 0.3, "onset_of_direct_absorption_at_10_per_μm_eV": 2.75, "direct_absorption_at_589_nm_per_μm": 0, "efficiency_of_an_ideal_solar_cell_0.5_μm_thick_by_direct_absorption_percent": 6.7}, "structure": {"cell": {"a": 7.127, "c": 10.595}, "sites": [["Cs", "4d", 0, 0.5, 0.25], ["Zn", "2a", 0, 0, 0], ["Pd", "2b", 0, 0, 0.5], ["Cl", "4e", 0, 0, 0.2057], ["Cl", "8h", 0.2691, 0.2691, 0]], "relaxed_in": "r²SCAN+rVV10", "starting_structure": "a calculated one from the Open Quantum Materials Database"}, "ground_state": {"method": "r²SCAN+rVV10", "program": "dft", "energy_above_hull_meV_per_atom": 39, "magnetic_order": "none"}, "notes_on_the_results": {"notes": ["Every transition is moved up by 1.29 eV, which makes the least direct gap 2.72 eV, as in HSE06. The band gap in HSE06 is 2.42 eV, and without phonons nothing is absorbed between the two.", "The transition across r²SCAN+rVV10's least direct gap, at the zone-boundary point k = (0.5, 0.5, 0.5), is weak: its Kane energy 2|p|²/m is 0.72 eV, as a mean over polarisations (0.00 across c and 2.1 along c). No transition at that point up to 3.0 eV higher has a mean Kane energy of 1 eV. But absorption is strong just above that gap, so the transition across the least direct gap doesn't describe the edge.", "Some polarisation reaches 1 per μm at 2.72 eV, and at 2.82 eV all of them do, a spread of 0.11 eV. By axis, it is first reached at 2.82 eV across c and 2.72 eV along c.", "Up to 10 eV, the mean ε₂, smoothed by 0.1 eV, has peaks of 3.2 at 2.9 eV, 4.7 at 4.4 eV and 2.3 at 5.3 eV.", "The mean index rises by 0.2147 from 656 to 486 nm, for an Abbe number of 5.0, which doesn't count, since the crystal absorbs at or near those wavelengths.", "Sunlight (AM1.5G) offers 7.3 mA/cm² above the band gap of 2.42 eV, of which a film 500 nm thick on a mirror, with no reflection at its front, absorbs 3.5 by direct transitions. With only the radiative loss of a perfect absorber with that gap, a film's efficiency would be 6.7%. With so indirect a gap a real film also absorbs with a phonon's help, as silicon does, and could be far more efficient."]}, "run_times": {"this_property": ["HSE06 single point with band energies (10 atoms, 75 k-points, bands at 6 k-points): 29 s on 16 vCPUs (Intel Xeon).", "r²SCAN+rVV10 single point with independent-particle optics (10 atoms, 75 k-points, 99 bands, k·p interpolation between the k-points): 47 s on 4 vCPUs (Intel Xeon).", "r²SCAN+rVV10 single point with independent-particle optics (10 atoms, 75 k-points, 1 k-point for the optics, 21 empty bands): 28 s on 4 vCPUs (Intel Xeon).", "Together these used 13 vCPU-minutes."]}}